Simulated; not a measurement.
{"formula": "Sr3CuRhO6", "space_group": "C2/c", "property": "orbital make-up of the electronic states", "method": {"name": "r²SCAN, with Löwdin's projections of the states", "program": "our DFT code", "known_error": "In our tests on 61 crystals, our DFT code and VASP agreed within 0.05 eV on a centre and 1 point on a share nine times in ten, but another choice of orbitals often changes a share by 10 to 60% of itself, and typically moves a centre by 0.1 eV, or by 0.3 for an early metal's d and 0.7 for a metal's p."}, "notes": ["Our DFT code projects the states on free atoms' orbitals, made orthogonal by Löwdin's method, and our own script averages over energy, so counts and shares are approximate.", "A shell's centre is the mean energy of the middle 80% of its filled states, over all its element's atoms, and its marks are the means around their 10% and 90% points. Its count includes its share of the bonds, so a formally empty shell has one too.", "What a shell has below the lowest energy that is counted, as in the 2s bands of N, O and F, is left out, so its count can be short.", "Energies are from the valence-band top, and states are counted down to −12 eV. A shell may have gaps between its marks, so its centre is a mean and needn't be a level. Weight in a distant band can pull a mark far out, and the centre too.", "The shares of the highest filled and the lowest empty state are means over any states that are degenerate with them. Those within 0.3 eV can differ, since a flatter band nearby can outweigh that state.", "The rest of the states lies in shells that aren't named, such as most elements' outer s, or in no orbital, as between the atoms. Most metals' empty p shells aren't projected on, so their neighbours' counts and shares take in part of that weight.", "The empty d shell of Sr is projected on for the shares, and not for the counts.", "The d shell of Sr is wide enough to take in part of the neighbours' states, so its weight in the filled states can be too high.", "The remaining notes are on the crystal's structure and ground state.", "r²SCAN can choose the wrong magnetic order, or give one to a crystal that really has none."], "caution": "The crystal's structure or ground state is in some doubt; see the notes after the results.", "values": {"filled_shells": {"Cu 3d": {"electrons_per_atom": 9.2, "centre_eV": -2.83, "lower_mark_eV": -5.0, "upper_mark_eV": -1.3}, "Rh 4d": {"electrons_per_atom": 7.0, "centre_eV": -3.41, "lower_mark_eV": -5.7, "upper_mark_eV": -0.4}, "O 2p": {"electrons_per_atom": 5.1, "centre_eV": -3.09, "lower_mark_eV": -5.4, "upper_mark_eV": -1.1}}, "shares_within_0.3_eV_of_the_valence_band_top_percent": {"Rh 4d": 47, "O 2p": 42, "Sr 4d": 4, "Cu 3d": 4, "the rest": 3}, "shares_within_0.3_eV_of_the_conduction_band_bottom_percent": {"Rh 4d": 53, "O 2p": 39, "Sr 4d": 4, "Cu 3d": 2, "the rest": 3}, "shares_of_the_highest_filled_state_percent": {"Rh 4d": 47, "O 2p": 47, "Sr 4d": 3, "Cu 3d": 1, "the rest": 1}, "shares_of_the_lowest_empty_state_percent": {"Rh 4d": 50, "O 2p": 37, "Sr 4d": 5, "Cu 3d": 5, "the rest": 3}}, "structure": {"cell": {"a": 9.214, "b": 9.7, "c": 6.709, "beta": 91.97}, "sites": [["Sr", "4e", 0, 0.1044, 0.25], ["Sr", "8f", 0.1869, 0.4249, 0.3759], ["Cu", "4e", 0, 0.6907, 0.25], ["Rh", "4c", 0.25, 0.25, 0], ["O", "8f", 0.0574, 0.3403, 0.0355], ["O", "8f", 0.1447, 0.0766, 0.9295], ["O", "8f", 0.211, 0.3167, 0.7139]], "relaxed_in": "r²SCAN", "starting_structure": "a calculated one from the Materials Project"}, "ground_state": {"method": "r²SCAN", "program": "our DFT code", "energy_above_hull_meV_per_atom": 0, "magnetic_order": "ferrimagnetic"}, "notes_on_the_results": {"notes": ["The remaining notes are on the crystal's structure and ground state.", "Without a U, the gap in r²SCAN of a compound with moments on an open d shell can be several times too narrow.", "The ground state leaves out spin–orbit coupling, which is strong on Rh, and can change or remove the moments, and with them the order and any gap."]}, "run_times": {"this_property": ["Our DFT code, r²SCAN single point with density of states, 2 runs (22 atoms, 5×5×5 k-mesh, 9×9×9 k-mesh for the density of states, spin-polarised): 2.3 to 2.5 min each on 16 vCPUs.", "Of these, the runs added for the analysis of the shells (methods run: r²SCAN) used 37 vCPU-minutes.", "Of these, the runs added for the analysis of the band edges (methods run: r²SCAN) used 40 vCPU-minutes.", "A calculation may also rest on runs that weren't added for it."]}}